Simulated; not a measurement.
{"material": "amorphous Ge₂₄Te₄₄Se₃₂", "family": "selector and phase-change alloys", "design": {"base": "Te", "second": "Se", "second_percent": 32, "third": "Ge", "third_percent": 24, "fourth": null, "fourth_percent": 0}, "nominal_atomic_percent": {"Ge": 24.0, "Se": 32.0, "Te": 44.0}, "method": "One cell of this glass, which learned potentials quenched from the melt and DFT then relaxed. One cell's values scatter about the glass's. The melts were cooled under a load, which was chosen to bring six trial glasses near their measured densities. So fast a quench leaves more disorder than a real glass has, and the composition may really crystallise or unmix. VASP then calculated the cells in r²SCAN+rVV10 at one k-point, without spin. A cell counts as relaxed if no force is over 0.15 eV/Å. A learned potential proposes how the ions follow a strain or a field, and directions in which it slides are pinned. That can leave one cell's modulus a fifth too high. The moduli are Voigt's averages, an upper bound. Neighbours are counted within 0.4 Å of the sum of their covalent radii but not across four-membered rings, and their means are over the atoms. The mean bond length averages each kind of bond's median. The formation energy is from the elements' crystals and molecules, whose runs had their own cutoff and k-meshes, with no correction. The electrons' responses are plain r²SCAN's. The spectrum is of independent electrons on a finer mesh, with the empty bands raised by HSE06's shift. Tauc's line is fitted where α is 100,000 to 400,000 per cm. The index is at 1550 nm, from that spectrum alone. The index leaves out the defects' absorption, below the Tauc gap or under 0.25 eV in r²SCAN. A nearly gapless cell's index can be a fifth from the others'.", "check_against_measurements": {"summary": "Against measurements on chalcogenide films and glasses, this method's mean error, and its root-mean-square error in a change, were: density 3% low and 4% (32 cases, and 1 with no value); Young's modulus 14% low and 20% (32 cases); index 7% high and 11% (18 cases); dielectric constant κ 4% high and 24% (8 cases, and 2 with no value); Tauc gap 22% low and 29% (27 cases). Over amorphous materials of all sorts, they were 1% high and 2% for 50 bond lengths, and 1% high and 13% for 53 coordination numbers. Between like materials the Tauc gap did no better than predicting no change. There were too few cases to judge dielectric constant κ. No formation energy or thermal conductivity was compared.", "properties": {"density": {"bar": "met", "least_change_taken_as_resolved": "10%"}, "Young's modulus": {"bar": "missed, with an error in a change of 20%, against a bar of 13% and 44% for predicting no change", "least_change_taken_as_resolved": "22%"}, "refractive index": {"bar": "missed, with an error in a change of 11%, against a bar of 3.5% and 22% for predicting no change", "least_change_taken_as_resolved": "13%"}, "mean bond length": {"bar": "missed, with an error in a change of 2.7% among films, against a bar of 2% and 22% for predicting no change", "least_change_taken_as_resolved": "4%"}, "mean coordination number": {"bar": "missed, with an error in a change of 13% (15% among films), against a bar of 10% and 69% for predicting no change", "least_change_taken_as_resolved": "17%"}}, "failed": {"Tauc gap, between like materials": "an error in a change of 29%, against a bar of 9% and 24% for predicting no change"}}, "atoms_in_the_cell": {"Ge": 24, "Se": 32, "Te": 44}, "density_g_per_cm3": 5.014, "youngs_modulus_gpa": 18.749, "mean_coordination": 2.54, "mean_bond_length_angstrom": 2.554, "formation_energy_ev_per_atom": -0.05, "static_dielectric_constant": 14.613, "refractive_index": 3.382, "tauc_gap_ev": 0.842, "bulk_modulus_gpa": 14.2, "shear_modulus_gpa": 7.324, "electronic_dielectric_constant": 10.146, "hse06_gap_between_levels_at_gamma_ev": 1.067, "failures": [], "structure_from_the_learned_potential": {"cubic_cell_side_angstrom": 14.791, "positions_angstrom": {"Ge": [[3.526, 2.608, 13.327], [4.445, 14.2, 8.051], [2.261, 1.039, 10.263], [11.255, 3.115, 13.462], [0.037, 2.342, 12.503], [9.486, 0.124, 14.551], [6.41, 7.194, 5.689], [10.066, 3.175, 7.5], [13.864, 12.053, 6.439], [1.594, 2.517, 3.419], [11.679, 5.452, 8.732], [1.465, 8.976, 8.22], [3.235, 3.232, 0.957], [11.857, 1.728, 1.835], [10.211, 8.72, 9.389], [6.153, 10.085, 3.559], [2.95, 2.974, 6.982], [7.498, 2.826, 13.603], [1.066, 14.651, 7.105], [1.45, 14.074, 14.072], [3.227, 9.142, 5.548], [3.29, 10.677, 0.026], [6.496, 4.151, 7.513], [6.972, 9.165, 0.175]], "Se": [[13.364, 14.246, 7.623], [0.763, 2.962, 7.885], [5.856, 0.195, 9.817], [3.415, 1.344, 2.409], [13.139, 4.005, 12.279], [14.687, 0.707, 10.835], [7.551, 0.49, 13.26], [7.199, 9.4, 5.59], [11.536, 3.933, 0.834], [10.437, 6.571, 10.403], [1.909, 3.768, 12.031], [3.931, 0.922, 6.24], [11.445, 0.756, 13.325], [11.753, 3.135, 9.193], [9.523, 12.543, 14.499], [3.657, 9.915, 7.779], [3.841, 10.722, 3.854], [9.363, 1.011, 1.942], [4.109, 6.987, 5.117], [7.005, 6.455, 7.831], [2.613, 4.11, 4.9], [1.124, 4.116, 1.689], [10.467, 5.387, 6.679], [6.055, 8.2, 2.145], [1.136, 12.897, 5.415], [2.406, 13.487, 9.102], [9.269, 3.992, 12.476], [8.087, 3.068, 8.89], [13.822, 6.486, 8.574], [0.254, 1.265, 14.657], [5.666, 11.088, 14.459], [4.332, 4.063, 8.544]], "Te": [[5.954, 12.713, 10.989], [7.592, 5.635, 3.932], [5.617, 12.3, 6.753], [4.29, 7.337, 13.068], [9.469, 9.572, 0.828], [5.573, 3.632, 12.098], [8.424, 11.872, 10.025], [13.146, 7.614, 14.747], [12.213, 12.94, 9.619], [0.149, 12.213, 12.813], [6.62, 13.958, 4.695], [10.658, 6.353, 3.499], [14.44, 1.021, 4.337], [14.549, 11.016, 2.456], [7.012, 7.214, 13.25], [9.768, 6.795, 0.923], [0.287, 5.265, 6.694], [8.777, 14.381, 7.348], [7.128, 3.22, 1.388], [7.729, 12.079, 2.965], [10.041, 11.497, 6.792], [7.656, 9.248, 9.359], [5.001, 5.041, 1.313], [11.455, 9.008, 7.129], [13.623, 9.096, 11.232], [1.875, 7.031, 9.931], [2.549, 12.857, 1.344], [1.071, 7.174, 14.344], [11.115, 10.321, 11.321], [3.504, 0.042, 12.611], [2.462, 10.763, 12.357], [0.659, 8.726, 5.718], [4.361, 8.183, 10.42], [12.059, 12.134, 14.262], [10.128, 14.742, 9.852], [2.421, 8.597, 1.463], [6.591, 3.299, 5.063], [13.202, 13.348, 1.724], [11.6, 12.495, 4.689], [12.309, 9.757, 3.59], [12.577, 3.087, 4.124], [0.168, 10.854, 9.499], [10.361, 1.268, 5.754], [13.401, 7.122, 2.664]]}}, "structure_relaxed_by_dft": {"cubic_cell_side_angstrom": 14.848, "positions_angstrom": {"Ge": [[3.487, 2.716, 13.409], [4.433, 14.233, 8.141], [2.335, 1.027, 10.303], [11.296, 3.202, 13.45], [0.012, 2.398, 12.485], [9.541, 0.158, 14.48], [6.453, 7.277, 5.794], [10.139, 3.016, 7.462], [13.832, 11.992, 6.48], [1.615, 2.51, 3.485], [11.682, 5.383, 8.626], [1.406, 8.922, 8.178], [3.188, 3.302, 0.982], [11.933, 1.675, 1.697], [10.275, 8.707, 9.444], [6.234, 10.162, 3.667], [2.981, 2.983, 6.996], [7.521, 2.943, 13.648], [1.053, 14.689, 7.402], [1.475, 14.186, 14.085], [3.252, 9.306, 5.634], [3.306, 10.766, 0.076], [6.643, 4.155, 7.533], [7.01, 9.358, 0.268]], "Se": [[13.376, 14.099, 7.838], [0.821, 3.039, 7.994], [5.873, 0.246, 9.853], [3.424, 1.379, 2.377], [13.166, 4.054, 12.195], [14.79, 0.709, 10.858], [7.603, 0.617, 13.204], [7.323, 9.454, 5.669], [11.668, 3.936, 0.781], [10.389, 6.464, 10.282], [1.887, 3.823, 12.023], [3.767, 0.826, 6.304], [11.476, 0.846, 13.227], [11.84, 3.074, 9.144], [9.623, 12.628, 14.438], [3.413, 10.217, 7.824], [3.928, 10.835, 3.937], [9.432, 1.031, 1.815], [4.119, 7.094, 5.434], [7.23, 6.458, 7.866], [2.708, 4.111, 4.92], [1.077, 4.131, 1.79], [10.48, 5.204, 6.576], [6.147, 8.292, 2.231], [1.063, 13.048, 5.593], [2.481, 13.467, 9.32], [9.284, 4.201, 12.606], [8.171, 2.955, 8.883], [13.789, 6.471, 8.423], [0.25, 1.329, 14.65], [5.688, 11.308, 14.803], [4.457, 4.024, 8.518]], "Te": [[5.991, 12.802, 10.974], [7.519, 5.778, 3.879], [5.724, 12.369, 6.903], [4.26, 7.922, 12.841], [9.534, 9.731, 0.938], [5.555, 3.774, 12.196], [8.509, 11.923, 10.194], [13.354, 7.73, 0.06], [12.151, 12.982, 9.853], [0.236, 12.36, 12.72], [6.183, 13.942, 4.604], [10.523, 6.404, 3.484], [14.527, 1.014, 4.449], [14.591, 11.074, 2.582], [6.905, 7.407, 13.389], [9.846, 6.958, 0.883], [0.189, 5.185, 6.609], [8.763, 14.368, 7.434], [7.024, 3.185, 1.356], [7.802, 12.199, 3.216], [10.062, 11.603, 6.907], [7.726, 9.306, 9.427], [4.991, 5.099, 1.254], [11.477, 9.02, 7.185], [13.713, 8.963, 11.342], [1.959, 6.798, 9.686], [2.457, 12.93, 1.337], [1.135, 7.126, 14.364], [11.204, 10.013, 11.588], [3.582, 0.142, 12.73], [2.527, 10.765, 12.447], [0.715, 8.749, 5.6], [4.581, 7.357, 10.115], [12.186, 12.327, 14.207], [10.115, 14.841, 9.913], [2.629, 8.521, 1.347], [6.85, 3.363, 5.085], [13.286, 13.367, 1.719], [11.565, 12.526, 4.738], [12.308, 9.781, 3.598], [12.56, 2.955, 4.02], [14.841, 10.709, 9.474], [10.435, 1.075, 5.77], [13.415, 7.159, 2.754]]}}, "run_times": ["melt and quench on a learned NEP in LAMMPS, and an anneal on PET-MAD-S 1.6, 6 runs (100 atoms): 1,171 to 1,308 s each on 4 vCPUs (AMD EPYC).", "r²SCAN+rVV10 relaxation in VASP, 6 runs (100 atoms): 753 to 2,886 s each on 16 vCPUs (AMD EPYC, Intel Xeon).", "r²SCAN response to a field in VASP, 3 runs (100 atoms): 1,584 to 3,858 s each on 16 vCPUs (AMD EPYC, Intel Xeon).", "r²SCAN+rVV10 force constants in VASP, 3 runs (100 atoms): 652 to 887 s each on 16 vCPUs (AMD EPYC).", "r²SCAN+rVV10 elastic constants in VASP, 6 runs (100 atoms): 837 to 1,919 s each on 16 vCPUs (AMD EPYC).", "HSE06 levels in VASP, 4 runs (100 atoms): 171 to 1,201 s each on 16 vCPUs (AMD EPYC).", "r²SCAN optical spectrum in VASP, 4 runs (100 atoms): 451 to 981 s each on 16 vCPUs (AMD EPYC, Intel Xeon).", "r²SCAN response to a field in VASP, with no result: 97 s on 16 vCPUs (Intel Xeon)."]}